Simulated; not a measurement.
{"formula": "Sc2RhAl", "space_group": "Fm-3m", "property": "Bader charges", "method": {"name": "r²SCAN, with Bader's analysis of the density", "program": "our DFT code", "known_error": "In our tests on over 100 crystals, our DFT code's and VASP's mean charges of an element differed by 0.01 e in the median, and by about 0.3 e at most, in perchlorates, where our DFT code's match a calculation with all the electrons."}, "notes": ["A Bader charge is not an oxidation state: in a salt it's usually smaller, and in an alloy it also counts how the atoms share the space.", "Our own script averages the atoms' charges, and gives any maximum of the density on a bond between two like atoms of a non-metal or metalloid to those atoms.", "Electrons between the atoms, as in an electride, count as an atom's unless the density has a maximum there."], "caution": "The crystal's structure or ground state is in some doubt; see the notes after the results.", "values": {"mean_charges_e": {"Sc": 1.49, "Rh": -2.14, "Al": -0.85}, "mean_basin_volumes_Å3": {"Sc": 11.1, "Rh": 27.9, "Al": 21.8}}, "structure": {"cell": {"a": 6.602}, "sites": [["Sc", "8c", 0.25, 0.25, 0.25], ["Rh", "4a", 0, 0, 0], ["Al", "4b", 0.5, 0.5, 0.5]], "relaxed_in": "r²SCAN", "starting_structure": "a calculated one from the Alexandria database"}, "ground_state": {"method": "r²SCAN", "program": "our DFT code", "energy_above_hull_meV_per_atom": 85, "magnetic_order": "none"}, "notes_on_the_results": {"notes": ["The remaining notes are on the crystal's structure and ground state.", "Another structure of this formula, one from Alexandria in space group P4/mmm, lies 55 meV per atom below the crystal."]}, "run_times": {"this_property": ["Our DFT code, r²SCAN single point with Bader charges (4 atoms, 14×14×14 k-mesh): 15 s on 4 vCPUs (Intel Xeon)."]}}